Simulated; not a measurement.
{"step": "acac* → CH3C(CH)O* + CH3CO*", "abbreviations": {"acac": "acetylacetonate, C5H7O2"}, "face": "NiAl(100)", "about": "Part of a network of reactions for the thermal atomic layer deposition of NiAl on itself. The slab was cut from the crystal at rev-vdW-DF2's lattice (a = 2.881 Å), and is 8.6 Å thick, with its lowest 57% of atoms held and Al outermost. In rev-vdW-DF2 its surface energy is 26% above that of the lowest face that was tried, (110), at chemical potentials midway between those of the film's equilibria with its two neighbouring solids. In rev-vdW-DF2's tests of this slab with Cl, CO and an adatom, a finer k-mesh than the energies' moved an energy of adsorption by up to 0.02 eV (1.4%), a wider cell (where the site was the same) by 0.007 eV (0.4%), and more held layers by 0.03 eV (1.9%), where the percentages are of those energies' mean size.", "method": "Plane-wave PAW DFT in our DFT code. rev-vdW-DF2 made the structures and vibrations, from starts that learned potentials proposed, and r²SCAN+rVV10, optB88-vdW and RPBE are single points on those structures. optB88-vdW is close kin to rev-vdW-DF2, so their agreement shows little, and RPBE has no dispersion, so it binds large fragments too weakly. A star marks what is adsorbed. Each fragment is alone in its cell on a clean face, where a film that grows is crowded and rough. Energies are electronic, with no zero-point energy unless they say so. The slab is Al48Ni36, with its lowest 48 atoms held, in a cell of 1.00 nm² by 27.5 Å, with a dipole correction. Its k-mesh is 2×2 shifted for structures and 3×3 shifted for energies, which are extrapolated from a Gaussian smearing of 0.2 eV. Each energy had a search for lower electronic states. rev-vdW-DF2's also tested for a magnet, and the other methods have spin only where it found one. Wavenumbers are with the slab held still, so by the reduced mass the stretch of a bond to one of its atoms is too low, by up to about half where that atom is much the lighter. Reactants and products are each at their lowest found, and apart, from runs that aren't among those timed here. Atoms count as bonded within 1.22 times the sum of their covalent radii plus 0.1 Å, and hollows of different stacking aren't told apart.", "search": "The learned potential PET-MAD began 18 scans and 40 guesses with the bonds half made, and refined the lowest, which it also tried at 24 other places. Another learned potential climbed from 32 copies of the lowest tops. DFT tried 1 of the lowest paths, and a lower one may exist. Moves between sites and conformers are taken to be faster than the step. One calculator jumped between all these structures, which is the likely cause of any warning on its trajectory's energy.", "known_errors": ["Against 15 barriers of small molecules on Ru, Rh, Ir and NiAl, derived from measurements (three are those of functionals that match molecular beams, one of them RPBE), the mean absolute error was 0.41 eV (46% of the mean size) in rev-vdW-DF2, 0.50 (55%) in r²SCAN+rVV10, 0.35 (39%) in optB88-vdW and 0.16 (18%) in RPBE. On average rev-vdW-DF2 put the 7 from the gas 0.56 eV (77%) too low, the 5 splittings on the surface 0.29 eV (31%) too low and the 3 recombinations 0.28 eV (22%) too high. In rev-vdW-DF2, 29 differences between them of over 0.2 eV (0.87 on average) were 58% off, and 86% had the right sign. So rev-vdW-DF2 missed our pass mark (0.2 eV and 25%, with differences under 50% off and 85% right in sign). RPBE met it. Trends between faces are barely tested. No measured case had a halogen, a precursor or a large ligand, or was on Mo or a silicide.", "A random 162 steps were searched again on PET-MAD alone, about three times as hard and from another seed. In rev-vdW-DF2 its top was over 0.1 eV lower (about 14% of a typical barrier) in 24, and that much higher in 11. Only 10 of the lower ones were converged saddles that lead to the products, and those were at most 0.5 eV lower.", "As a test of the program alone, VASP made r²SCAN+rVV10 single points on the same structures for 1099 steps of smaller fragments without spin. Its barriers differed from our DFT code's by a mean 0.004 eV (0.6% of their mean size), and by at most 0.03."], "outcome": "The top is a saddle that was converged on DFT's forces, with a negative curvature along its mode. DFT relaxations from its two sides gave the structures before and after it. Those could stop at 0.05 eV/Å, so either may be a shelf and no true minimum.", "top_above_the_reactants_eV": {"rev-vdW-DF2": 0.42, "r²SCAN+rVV10": 0.32, "optB88-vdW": 0.43, "RPBE": 0.11, "range": "0.32 eV, 100% of their mean size (0.11 eV without RPBE)"}, "reaction_energy_eV": {"rev-vdW-DF2": -0.49, "r²SCAN+rVV10": -0.61, "optB88-vdW": -0.53, "RPBE": -0.87, "range": "0.38 eV, 61% of their mean size (0.12 eV without RPBE)", "signs": "agree"}, "rates": {"about": "By transition-state theory, at kT/h over the highest in free energy of the top and the two sides, with no tunnelling, diffusion or count of equivalent paths. Where two fragments meet, a constant is per site, and is to be multiplied by both coverages. The adsorbate's atoms vibrate harmonically on a rigid slab, with imaginary modes and those under 50 cm⁻¹ raised to that, which understates the entropy of what is loosely bound.", "°C": [200, 300, 400], "forward": {"rev-vdW-DF2_zero_point_change_to_the_top_eV": 0.0, "rev-vdW-DF2_prefactor_over_the_top_at_300_°C_per_s": "8.3e+13", "log10_rate_constant_per_s": {"rev-vdW-DF2": [9.3, 10.2, 10.8], "r²SCAN+rVV10": [10.4, 11.1, 11.5], "optB88-vdW": [9.3, 10.1, 10.8], "RPBE": [12.7, 12.9, 13.1], "range": [3.4, 2.8, 2.3], "range_without_RPBE": [1.1, 1.0, 0.7]}}, "backward": {"rev-vdW-DF2_zero_point_change_to_the_top_eV": 0.03, "rev-vdW-DF2_prefactor_over_the_top_at_300_°C_per_s": "3.1e+12", "log10_rate_constant_per_s": {"rev-vdW-DF2": [2.5, 4.2, 5.4], "r²SCAN+rVV10": [2.3, 4.1, 5.3], "optB88-vdW": [2.0, 3.8, 5.1], "RPBE": [1.8, 3.7, 5.0], "range": [0.7, 0.5, 0.4], "range_without_RPBE": [0.5, 0.4, 0.3]}}}, "in_rev-vdW-DF2": {"apart": {"acac*": "C to 1 Al (×3); O to 2 Al (×2)", "CH3CO*": "C to 2 Al; O to 2 Al", "CH3C(CH)O*": "C to 2 Al; O to 1 Al"}, "along_the_path": {"before": {"eV_against_the_top_on_the_structures_mesh": -0.36, "parting_C7–C9_Å": 1.54, "bonded": "O to 1 Al (×2); C to 1 Al (×2)"}, "top": {"eV_against_the_top_on_the_structures_mesh": 0.0, "parting_C7–C9_Å": 2.23, "bonded": "O to 1 Al (×2); C to 1 Al (×2)"}, "after": {"eV_against_the_top_on_the_structures_mesh": -0.05, "parting_C7–C9_Å": 2.89, "bonded": "O to 1 Al (×2); C to 1 Al (×2)"}}, "at_the_top": {"bonds_to_the_slab_Å": {"O6–Al(s)": [1.81], "C7–Al(s)": [1.99], "C9–Al(s)": [2.05], "O14–Al(s)": [1.83]}, "own_bonds_Å": {"C1–C5": 1.5, "C5–O6": 1.31, "C5–C7": 1.39, "C9–C10": 1.5, "C9–O14": 1.33}, "bader_charge_e": -2.43, "bader_charges_e": {"C1": 0.02, "C5": 0.65, "O6": -1.34, "C7": -0.69, "C9": 0.12, "C10": 0.02, "O14": -1.32}, "work_function_eV": {"clean": 4.22, "with_it": 3.79}, "largest_move_of_a_slab_atom_Å": 0.14, "wavenumbers_cm-1": "174i 64 115 142 150 160 186 221 240 247 290 339 375 447 563 581 611 648 859 906 921 975 995 1004 1093 1103 1200 1325 1335 1352 1389 1411 1412 1423 1458 2907 2928 2971 2989 3018 3028 3053", "structure_Å": "C1 0.00 0.00 4.02; H2 1.05 0.14 4.34; H3 -0.46 -0.81 4.59; H4 -0.52 0.94 4.23; C5 -0.02 -0.26 2.54; O6 0.46 0.73 1.83; C7 -0.41 -1.47 1.97; H8 -0.82 -2.20 2.68; C9 1.67 -2.25 1.86; C10 1.75 -2.93 3.20; H11 2.69 -3.52 3.21; H12 1.81 -2.21 4.04; H13 0.92 -3.64 3.36; O14 2.51 -1.23 1.75; Al(s) 0.55 0.85 0.02; Al(s) -0.99 -1.55 0.06; Al(s) 1.36 -3.15 0.05; Al(s) 2.95 -0.78 0.03"}}, "run_times": ["a search for a fragment's poses with the learned potential PET-MAD (98 atoms): 525 s on 16 vCPUs (Intel Xeon).", "a search for a step's saddles with the learned potential PET-MAD (98 atoms): 750 s on 16 vCPUs (Intel Xeon).", "rev-vdW-DF2 search for a saddle and its ends in our DFT code, with the learned potential PET-MAD choosing the steps (98 atoms): 370 s on 16 vCPUs (Intel Xeon).", "rev-vdW-DF2 relaxation of a slab in our DFT code (84 atoms): 53 s on 16 vCPUs (Intel Xeon).", "rev-vdW-DF2 single point on a slab in our DFT code, with a search for lower electronic states, 3 runs (84 to 98 atoms): 37 to 535 s each on 16 vCPUs (AMD EPYC, Intel Xeon).", "r²SCAN+rVV10 single point on a slab in our DFT code, with a search for lower electronic states, 2 runs (84 to 98 atoms): 130 to 214 s each on 16 vCPUs (AMD EPYC).", "optB88-vdW single point on a slab in our DFT code, with a search for lower electronic states, 2 runs (84 to 98 atoms): 58 to 73 s each on 16 vCPUs (Intel Xeon).", "RPBE single point on a slab in our DFT code, with a search for lower electronic states, 2 runs (84 to 98 atoms): 36 to 44 s each on 16 vCPUs (Intel Xeon).", "searches for saddles and their ends with a learned potential, and not DFT (98 atoms): 29 s on one shared H100.", "rev-vdW-DF2 force constants of an adsorbate by finite differences in our DFT code, 3 runs (98 atoms): 466 to 1,430 s each on 16 vCPUs (Intel Xeon)."]}